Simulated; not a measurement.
{"material": "amorphous SiO₂/largely crystalline HfO₂ with an oxide layer of 75% Al and 25% Ca", "family": "dipole layers between amorphous silica and largely crystalline hafnia", "design": {"dopant": "Ca", "codopant": "Al", "share": 75}, "added_cations_1e14_per_cm2": {"Al": 5.44, "Ca": 1.81}, "method": "Learned potentials made this structure. NEP89 quenched the two films, and PET-MAD relaxed them, and then, with every mass set to 25 u, melted the middle of the stack at 5000 K, held it at 3200 K for 4.5 ps, cooled it to 1400 K in 9 ps and then to 100 K, and relaxed it. r²SCAN at 500 eV (PAW, Γ point, dipole correction) then relaxed it for up to 12 steps, towards 0.12 eV/Å. Atoms tagged 0 stayed where the potentials put them, and those tagged 2 moved as one body. The undoped stacks' and crystalline oxides' values were calculated beforehand in the DFT code, with the same PAW files. A threshold shift is the vacuum step of a blank, which is the same stack with a layer of HfO₂, less this stack's.", "check_against_measurements": "This method missed its check: for six elements, differences between mean shifts were 0.32 V off, where 0.25 was allowed and predicting no change gives 0.44. That supports a large change's direction, and not its size. The other quantities are unchecked. Measured with Al alone, in other stacks: +40 mV for each 10¹⁴/cm² (Suarez-Segovia et al., IEEE Electron Device Letters), and +0.12 V for 0.56 nm of its oxide (Zheng et al., IEEE Transactions on Electron Devices, 2022). No measured shift was compared for Ca.", "limits": "There is no silicon channel, gate metal or fixed charge, and the layer was put at the interface by hand. The potentials have no explicit long-range electrostatics. PET-MAD's energies favour large dipoles more than r²SCAN's do, so it probably exaggerates differences between layers. The slab's free faces can set its gap. The melt's height is fixed by an assumed volume for each oxide, which the added thickness mostly repeats.", "note": "This is one small glass. Its step scatters from glass to glass by 0.6 to 1.2 V, depending on the layer, so only the mean of many is a prediction. A state's shares are as the DFT code divides it among the atoms, and another division would give other shares.", "zero_of_the_shifts": "The blank only adds HfO₂ to HfO₂, which should shift nothing, yet its vacuum step lies 0.26 ± 0.05 V from that of the stack with no layer, for an unknown cause. So the zero of these shifts is unsure by about that much, and those from the blank were mostly more negative than the measured ones. This layer's mean shift is negative from the blank and positive from the stack with no layer, so the calculation doesn't show which way it moves a threshold.", "threshold_shift_of_all_cells_V": {"mean": -0.211, "standard_error": 0.076, "cells": 126, "mean_from_the_stack_with_no_layer": 0.06}, "r2SCAN": {"vacuum_step_hafnia_less_silica_eV": -3.11, "slab_gap_eV": 2.803, "highest_filled_state_shares": {"Si": 0.04, "O": 0.94, "Hf": 0.0, "Al": 0.0, "Ca": 0.02}, "lowest_empty_state_shares": {"Si": 0.0, "O": 0.39, "Hf": 0.61, "Al": 0.0, "Ca": 0.0}, "threshold_shift_V": 1.63, "largest_force_left_eV_per_angstrom": 0.069, "dopants": {"Al": {"effective_coordination_number": 3.85, "oxygen_bond_angstrom": 1.756, "share_of_its_oxygens_on_Si": 0.67, "share_of_its_oxygens_on_Hf": 0.38}, "Ca": {"effective_coordination_number": 4.4, "oxygen_bond_angstrom": 2.313, "share_of_its_oxygens_on_Si": 0.7, "share_of_its_oxygens_on_Hf": 0.3}}, "Si_O_Si_bridges": 38, "oxygens_on_one_Si": 20, "O_O_bonds": 0}, "structure_from_the_learned_potentials": {"cell_angstrom": [10.5, 10.5, 29.0], "elements": "Si O Si O O O O O O Si O O Si O O O Si O O O Si O O O Si O O O O O Si O Si Si Si Si Si Si O O O O O Si Si O O O Si O O Si O Si Si O O Si O Si O O O O Si O O O O O Si O O Hf O O O O O O O O Hf Hf O Hf O O Hf O O O O O O O O O Hf Hf Hf Hf Hf Hf Hf O Hf O O O O O Hf Hf Hf Hf O O O Hf O O O Hf O O O Hf O O O O O Hf Hf O O O O Hf O Hf O O Al O Al Al O Ca O O Al O O Ca O O Al O O O Al", "tags": "0010100110000100011111110000010100001110001101101101011001100100011011102112212211121121212121122212121112211112112122112222112222121221121212211111111111111111111", "positions_angstrom": [[4.132, 8.754, 6.202], [2.688, 8.373, 5.5], [8.467, 9.709, 14.42], [7.721, 10.191, 6.563], [0.189, 7.918, 15.734], [3.812, 10.216, 6.81], [1.936, 1.716, 6.32], [4.002, 2.963, 10.422], [5.245, 5.303, 10.371], [5.612, 3.394, 6.914], [0.353, 2.418, 8.41], [10.269, 0.332, 6.916], [8.254, 7.881, 8.737], [9.554, 2.825, 10.608], [8.756, 3.938, 8.172], [3.432, 5.638, 8.62], [9.342, 2.672, 9.003], [1.58, 2.202, 10.841], [5.203, 6.888, 12.409], [6.528, 3.198, 11.105], [4.312, 6.318, 11.214], [5.227, 4.28, 13.199], [6.893, 1.297, 15.968], [1.291, 6.485, 10.19], [0.407, 1.832, 6.872], [3.043, 1.366, 8.589], [9.001, 9.326, 8.72], [4.945, 4.82, 6.49], [0.233, 7.231, 5.821], [0.975, 7.002, 12.839], [9.237, 6.753, 6.26], [3.676, 7.511, 10.254], [8.638, 3.799, 6.545], [2.546, 6.866, 9.245], [3.883, 5.871, 7.065], [1.753, 7.31, 6.347], [1.439, 5.94, 11.722], [6.159, 0.919, 14.592], [4.093, 9.081, 13.378], [9.83, 2.774, 6.044], [2.514, 5.866, 6.17], [5.71, 3.415, 8.518], [1.719, 0.062, 13.498], [9.517, 8.373, 16.758], [7.04, 8.724, 6.344], [5.436, 8.474, 15.703], [3.477, 0.458, 11.112], [8.46, 1.379, 8.525], [5.377, 3.723, 10.073], [9.025, 8.477, 13.512], [4.424, 7.41, 7.09], [7.99, 5.264, 14.429], [5.634, 8.903, 5.54], [6.467, 3.39, 12.726], [0.37, 2.985, 11.593], [9.16, 6.843, 7.883], [8.917, 5.226, 5.832], [3.003, 1.717, 10.201], [7.942, 7.474, 10.231], [3.354, 1.25, 7.021], [6.888, 8.104, 7.865], [0.604, 4.571, 11.814], [7.098, 3.296, 6.248], [4.581, 2.198, 6.509], [8.854, 0.055, 7.675], [10.358, 9.398, 17.793], [3.735, 6.768, 14.611], [1.863, 7.658, 7.967], [6.951, 10.074, 13.946], [3.02, 5.584, 11.893], [4.092, 8.351, 14.784], [8.114, 7.74, 5.597], [9.194, 1.535, 23.446], [6.657, 1.512, 17.974], [8.074, 5.1, 19.779], [6.385, 1.532, 23.496], [9.195, 5.037, 23.444], [3.203, 6.732, 17.633], [1.455, 3.284, 21.684], [3.951, 8.533, 23.447], [6.022, 6.655, 17.859], [0.083, 3.579, 17.641], [1.851, 8.456, 17.703], [10.49, 10.282, 23.073], [7.764, 3.212, 17.992], [4.149, 3.16, 19.357], [3.946, 1.54, 23.442], [5.229, 2.954, 17.581], [7.823, 1.534, 21.973], [5.252, 8.568, 19.257], [3.986, 6.783, 21.487], [2.584, 0.121, 17.629], [9.201, 8.536, 23.446], [5.345, 4.829, 19.315], [0.055, 4.944, 19.698], [3.942, 5.037, 23.448], [6.384, 5.033, 23.497], [3.98, 3.291, 21.487], [6.346, 4.667, 17.301], [5.24, 6.784, 23.073], [6.432, 8.577, 17.442], [2.574, 5.035, 21.971], [9.266, 3.322, 19.307], [9.314, 6.626, 19.431], [4.472, 6.628, 19.333], [6.706, 3.284, 21.683], [10.492, 6.784, 23.068], [1.028, 1.769, 15.767], [8.27, 9.06, 15.944], [5.1, 10.383, 17.522], [8.047, 1.531, 19.85], [9.232, 3.283, 21.489], [1.483, 5.069, 18.252], [1.346, 1.847, 17.713], [7.822, 5.034, 21.972], [4.04, 10.363, 19.376], [9.234, 10.282, 21.489], [1.136, 5.035, 23.494], [7.81, 4.679, 15.919], [9.144, 10.336, 19.395], [1.135, 1.533, 23.5], [6.392, 8.536, 23.498], [6.709, 10.283, 21.681], [5.235, 3.284, 23.071], [5.324, 1.439, 19.602], [2.983, 8.962, 15.875], [6.71, 6.785, 21.686], [5.242, 10.282, 23.071], [1.459, 10.284, 21.684], [3.985, 10.281, 21.49], [8.49, 8.467, 19.939], [9.235, 6.786, 21.486], [2.648, 3.323, 17.991], [2.578, 8.535, 21.973], [2.571, 1.535, 21.974], [2.766, 1.494, 19.842], [2.862, 5.145, 19.807], [1.461, 6.786, 21.679], [6.308, 1.922, 13.362], [10.486, 3.283, 23.073], [10.434, 1.428, 19.066], [7.827, 8.534, 21.974], [1.142, 8.533, 23.496], [2.618, 8.696, 19.542], [10.29, 7.337, 14.033], [4.969, 5.058, 15.843], [3.825, 0.015, 16.297], [5.243, 5.842, 13.932], [0.208, 2.484, 13.142], [7.184, 7.904, 12.148], [7.602, 10.156, 18.162], [4.55, 0.721, 14.896], [0.54, 1.076, 14.166], [1.783, 5.146, 16.162], [6.921, 6.43, 14.148], [0.111, 3.914, 15.233], [8.583, 7.335, 17.593], [9.526, 5.781, 14.35], [3.133, 10.304, 12.648], [7.847, 4.068, 13.317], [9.487, 0.397, 14.503], [0.637, 6.989, 18.37], [3.389, 5.775, 16.052]]}, "structure_after_r2SCAN": {"cell_angstrom": [10.5, 10.5, 29.0], "elements": "Si O Si O O O O O O Si O O Si O O O Si O O O Si O O O Si O O O O O Si O Si Si Si Si Si Si O O O O O Si Si O O O Si O O Si O Si Si O O Si O Si O O O O Si O O O O O Si O O Hf O O O O O O O O Hf Hf O Hf O O Hf O O O O O O O O O Hf Hf Hf Hf Hf Hf Hf O Hf O O O O O Hf Hf Hf Hf O O O Hf O O O Hf O O O Hf O O O O O Hf Hf O O O O Hf O Hf O O Al O Al Al O Ca O O Al O O Ca O O Al O O O Al", "tags": "0010100110000100011111110000010100001110001101101101011001100100011011102112212211121121212121122212121112211112112122112222112222121221121212211111111111111111111", "positions_angstrom": [[4.132, 8.754, 6.202], [2.688, 8.373, 5.5], [8.57, 9.591, 14.254], [7.721, 10.191, 6.563], [0.321, 7.824, 15.578], [3.812, 10.216, 6.81], [1.936, 1.716, 6.32], [4.097, 2.9, 10.475], [5.316, 5.279, 10.306], [5.612, 3.394, 6.914], [0.353, 2.418, 8.41], [10.269, 0.332, 6.916], [8.254, 7.881, 8.737], [9.584, 2.816, 10.607], [8.756, 3.938, 8.172], [3.432, 5.638, 8.62], [9.342, 2.672, 9.003], [1.643, 2.2, 10.802], [5.28, 6.788, 12.35], [6.67, 3.17, 10.983], [4.368, 6.263, 11.149], [5.392, 4.141, 13.101], [7.008, 1.137, 15.76], [1.307, 6.404, 10.173], [0.407, 1.832, 6.872], [3.043, 1.366, 8.589], [9.001, 9.326, 8.72], [4.945, 4.82, 6.49], [0.233, 7.231, 5.821], [1.177, 6.949, 12.79], [9.237, 6.753, 6.26], [3.675, 7.493, 10.276], [8.638, 3.799, 6.545], [2.546, 6.866, 9.245], [3.883, 5.871, 7.065], [1.753, 7.31, 6.347], [1.536, 5.844, 11.681], [6.264, 0.781, 14.383], [4.14, 8.942, 13.181], [9.83, 2.774, 6.044], [2.514, 5.866, 6.17], [5.71, 3.415, 8.518], [1.714, -0.184, 13.329], [9.61, 8.231, 16.572], [7.04, 8.724, 6.344], [5.523, 8.299, 15.468], [3.502, 0.385, 11.016], [8.46, 1.379, 8.525], [5.434, 3.693, 10.058], [9.156, 8.382, 13.349], [4.424, 7.41, 7.09], [8.139, 5.172, 14.284], [5.634, 8.903, 5.54], [6.64, 3.283, 12.599], [0.419, 2.932, 11.55], [9.16, 6.843, 7.883], [8.917, 5.226, 5.832], [3.061, 1.701, 10.179], [7.951, 7.45, 10.221], [3.354, 1.25, 7.021], [6.888, 8.104, 7.865], [0.674, 4.501, 11.884], [7.098, 3.296, 6.248], [4.581, 2.198, 6.509], [8.854, 0.055, 7.675], [10.445, 9.246, 17.612], [3.816, 6.593, 14.43], [1.863, 7.658, 7.967], [7.054, 9.925, 13.759], [3.108, 5.453, 11.799], [4.17, 8.172, 14.562], [8.114, 7.74, 5.597], [9.32, 1.36, 23.201], [6.764, 1.346, 17.747], [8.177, 4.931, 19.532], [6.511, 1.358, 23.252], [9.321, 4.862, 23.199], [3.304, 6.571, 17.409], [1.581, 3.109, 21.44], [4.076, 8.358, 23.202], [6.136, 6.509, 17.654], [0.204, 3.398, 17.418], [1.942, 8.288, 17.457], [10.615, 10.107, 22.828], [7.882, 3.03, 17.766], [4.268, 2.997, 19.113], [4.071, 1.365, 23.197], [5.351, 2.797, 17.36], [7.948, 1.36, 21.729], [5.355, 8.416, 19.028], [4.112, 6.608, 21.243], [2.696, -0.056, 17.416], [9.327, 8.361, 23.202], [5.446, 4.673, 19.095], [0.158, 4.764, 19.471], [4.068, 4.862, 23.203], [6.51, 4.858, 23.253], [4.106, 3.116, 21.243], [6.475, 4.518, 17.116], [5.365, 6.609, 22.828], [6.537, 8.416, 17.197], [2.7, 4.86, 21.727], [9.388, 3.134, 19.058], [9.424, 6.45, 19.192], [4.576, 6.483, 19.093], [6.831, 3.109, 21.439], [10.618, 6.609, 22.824], [1.198, 1.586, 15.581], [8.355, 8.901, 15.757], [5.202, 10.214, 17.282], [8.152, 1.362, 19.622], [9.357, 3.108, 21.245], [1.585, 4.899, 18.028], [1.471, 1.681, 17.515], [7.948, 4.86, 21.728], [4.147, 10.189, 19.125], [9.36, 10.108, 21.244], [1.261, 4.86, 23.25], [7.957, 4.579, 15.774], [9.241, 10.165, 19.163], [1.261, 1.358, 23.256], [6.517, 8.361, 23.254], [6.834, 10.108, 21.436], [5.36, 3.11, 22.826], [5.421, 1.264, 19.373], [3.08, 8.8, 15.661], [6.836, 6.61, 21.442], [5.368, 10.108, 22.827], [1.584, 10.11, 21.44], [4.111, 10.106, 21.245], [8.585, 8.29, 19.707], [9.361, 6.611, 21.242], [2.771, 3.167, 17.756], [2.703, 8.36, 21.728], [2.697, 1.36, 21.729], [2.864, 1.335, 19.6], [2.969, 4.983, 19.578], [1.587, 6.611, 21.434], [6.495, 1.79, 13.178], [10.611, 3.108, 22.828], [10.532, 1.258, 18.844], [7.952, 8.36, 21.73], [1.268, 8.358, 23.251], [2.723, 8.52, 19.316], [10.416, 7.256, 13.884], [5.088, 4.924, 15.68], [3.924, -0.144, 16.063], [5.383, 5.699, 13.819], [0.272, 2.341, 13.064], [7.194, 7.912, 12.094], [7.696, 9.986, 17.951], [4.662, 0.593, 14.693], [0.624, 0.905, 14.018], [1.879, 4.99, 15.952], [7.049, 6.319, 14.029], [0.239, 3.76, 14.982], [8.692, 7.165, 17.374], [9.663, 5.708, 14.225], [3.114, 10.096, 12.452], [8.017, 3.96, 13.194], [9.564, 0.288, 14.422], [0.74, 6.823, 18.156], [3.488, 5.596, 15.851]]}, "run_times": ["melt and quench of 2 cells with the learned potential PET-MAD, 64 runs (163 atoms): 1,989 to 5,285 s each on 4 vCPUs (AMD EPYC, Intel Xeon).", "r²SCAN relaxation, 127 runs (163 atoms): 100 to 832 s each on 16 vCPUs (AMD EPYC, Intel Xeon).", "HSE06 single point, 4 runs (163 atoms): 403 to 799 s each on 16 vCPUs (AMD EPYC, Intel Xeon)."]}